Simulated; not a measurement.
{"formula": "Sr3Ta4O12F2", "space_group": "R-3m", "property": "spin–orbit splittings at the band edges", "method": {"name": "r²SCAN with spin–orbit coupling", "program": "dft", "known_error": "In our tests on 11 semiconductors with no atom heavier than tellurium, r²SCAN's split-off energies were typically 5% under the measured ones (in Carrier and Wei, arXiv:cond-mat/0403409), while its gaps are usually too narrow, and its spin splittings have had only one test against measurement (Sakano et al., arXiv:1205.3005)."}, "notes": ["The bands, and so the gap, were made self-consistent with spin–orbit coupling, with no atom moved.", "The crystal has an inversion, which with time reversal keeps every level twofold, so no band's spins are split.", "Coordinates of k are in the reciprocal axes of the conventional cell.", "The remaining notes are on the crystal's structure and ground state.", "In a wide-gap oxide of Ti, V, Nb, Ta, Mo or W, the gap in r²SCAN is typically 0 to 15% below the measured edge of absorption, by our tests."], "structure": {"cell": {"a": 7.529, "c": 18.01}, "sites": [["Sr", "9d", 0.5, 0, 0.5], ["Ta", "3b", 0, 0, 0.5], ["Ta", "9e", 0.5, 0, 0], ["O", "18h", 0.121, 0.879, 0.6892], ["O", "18h", 0.1277, 0.8723, 0.4404], ["F", "6c", 0, 0, 0.1238]], "relaxed_in": "r²SCAN", "starting_structure": "a calculated one from the Materials Project"}, "values": {"r²SCAN_gap_without_the_coupling_eV": 3.89, "r²SCAN_gap_with_the_coupling_eV": 3.8, "valence_top_at": "near k = (0.33, 0.33, 0)", "conduction_bottom_at": "Γ", "valence_spin_splitting_meV": 0, "valence_spin_splitting_coefficient_α_eV_Å": 0, "conduction_spin_splitting_meV": 0, "conduction_spin_splitting_coefficient_α_eV_Å": 0}, "ground_state": {"method": "r²SCAN", "program": "dft", "energy_above_hull_meV_per_atom": 23, "magnetic_order": "none"}, "notes_on_the_results": {"notes": ["Without the coupling, neither edge is a threefold level that lies clear of the other bands, so no split-off energy is given."]}, "run_times": {"this_property": ["r²SCAN+SOC single point with band energies (21 atoms, 3×3×3 k-mesh, with a search for the band edges over many further k-points): 19 s on 16 vCPUs (AMD EPYC)."]}}